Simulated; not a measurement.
{"formula": "La2FeCuN", "space_group": "P4/mmm", "property": "relaxed structure and formation energy", "method": {"name": "r²SCAN", "program": "dft", "known_error": "On magnetic metals in our tests, it missed measured formation enthalpies by 0.08 eV per atom and volumes by 2% on average. Its competing phases and elements may have used any of our builds. Put on one zero, their energies agreed within 0.13 meV per atom in nine of ten, but about one magnetic run in fifty ended in another state."}, "notes": ["A learned potential took the relaxation's first steps, and DFT finished it. No distortion of lower symmetry was looked for, except any that an order of spins or orbitals brings, so the crystal may be unstable against one.", "The hull is built from a list of measured and predicted phases of these elements, in the same method. Most of those were relaxed by a learned potential and then loosely by DFT, which in a few left the potential's cell as it was.", "In our tests the cohesive energies of 22 transition metals missed by 0.4 eV per atom on average, and a compound carries its elements' errors in proportion.", "The states at the Fermi level are averaged over about 0.1 eV.", "Our list of phases has no other structure of this formula, so none was compared.", "r²SCAN can give a metal moments that are too large, or that the real one lacks, and can choose the wrong order.", "r²SCAN puts the magnetic metals Cr, Fe and Co too low in energy beside many of their compounds, so this crystal's energy above the hull may be too high."], "structure": {"cell": {"a": 5.254, "c": 3.655}, "sites": [["La", "2e", 0, 0.5, 0.5], ["Fe", "1a", 0, 0, 0], ["Cu", "1c", 0.5, 0.5, 0], ["N", "1b", 0, 0, 0.5]], "relaxed_in": "r²SCAN", "before_relaxation": {"source": "a calculated one from the Alexandria database", "space_group": "P4/mmm", "cell": {"a": 5.231, "c": 3.591}, "sites": [["La", "2e", 0, 0.5, 0.5], ["Fe", "1a", 0, 0, 0], ["Cu", "1c", 0.5, 0.5, 0], ["N", "1b", 0, 0, 0.5]]}}, "values": {"formation_energy_eV_per_atom": -0.586, "energy_above_hull_meV_per_atom": 99, "cohesive_energy_eV_per_atom": 4.83, "band_gap_eV": 0.0, "states_at_fermi_level_per_eV_per_atom": 0.68, "unenhanced_sommerfeld_coefficient_mJ_per_K2_per_mol_of_atoms": 1.61, "density_g_per_cm3": 6.77, "volume_Å3_per_atom": 20.18, "magnetic_order": "antiferromagnetic", "kind_of_order_is_decided_in_this_method": true, "net_moment_μB_per_formula_unit": 0.0, "dimensions_of_bonding": 3, "is_polar": false, "nearest_neighbours_Å": {"Fe–N": 1.83, "La–N": 2.63, "La–Cu": 3.2}, "neighbours": {"La": "2 N at 2.63 Å (180° apart), 4 Fe at 3.20 Å, 4 Cu at 3.20 Å and 6 La (2 at 3.66 and 4 at 3.71 Å)", "Fe": "2 N at 1.83 Å (180° apart) and 8 La at 3.20 Å", "Cu": "8 La at 3.20 Å", "N": "2 Fe at 1.83 Å (180° apart) and 4 La at 2.63 Å [NFe₂La₄ octahedron]"}, "shortest_distances_of_other_pairs_Å": {"Fe–Fe": 3.66, "Cu–Cu": 3.66, "Fe–Cu": 3.71}, "lowest_mixture_of_other_formulas": [{"formula": "La4N3", "space_group": "R-3m", "share_of_atoms": 0.4, "formation_energy_eV_per_atom": -1.336, "structure_is_from": "OQMD"}, {"formula": "LaCu2", "space_group": "P6/mmm", "share_of_atoms": 0.257, "formation_energy_eV_per_atom": -0.195, "structure_is_from": "the Materials Project"}, {"formula": "Fe", "share_of_atoms": 0.2}, {"formula": "La3CuN", "space_group": "Pnma", "share_of_atoms": 0.143, "formation_energy_eV_per_atom": -0.701, "structure_is_by_analogy": true}], "energy_above_that_mixture_meV_per_atom": 99}, "notes_on_the_results": {"notes": ["The formation energy is relative to double hcp La, ferromagnetic bcc Fe, fcc Cu and N₂ molecules."]}, "run_times": {"relaxation_and_ground_state": ["The learned potential PET-OMat, first guess at the structure, which DFT may not use (5 atoms): 14 s on 4 vCPUs (AMD EPYC).", "r²SCAN single point, 15 runs: from 8 s (5 atoms, 432 k-points, light settings) to 27 s (10 atoms, 216 k-points, spin-polarised, light settings) on 4 vCPUs (AMD EPYC), summing to 4.2 min.", "r²SCAN single point, 5 runs (spin-polarised): from 10 s (10 atoms, 490 k-points) to 27 s (20 atoms, 128 k-points, light settings) on 16 vCPUs (AMD EPYC), summing to 1.7 min.", "r²SCAN relaxation, 2 runs (5 atoms): 17 s (350 k-points, 6 steps) and 24 s (384 k-points, spin-polarised, 7 steps) on 4 vCPUs (AMD EPYC).", "r²SCAN relaxation, 2 runs (spin-polarised): 11 s (10 atoms, 245 k-points, 5 steps) and 30 s (20 atoms, 90 k-points, 6 steps) on 16 vCPUs (AMD EPYC).", "r²SCAN single point (10 atoms, 216 k-points, spin-polarised, light settings): 29 s on 4 vCPUs (AMD EPYC).", "r²SCAN single point with band energies (10 atoms, 490 k-points, bands at 123 k-points, spin-polarised): 21 s on 16 vCPUs (AMD EPYC).", "Together these used 66 vCPU-minutes."]}}